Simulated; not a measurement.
{"formula": "PdIn10S10", "space_group": "Pbam", "property": "spin–orbit splittings at the band edges", "method": {"name": "r²SCAN with spin–orbit coupling", "program": "dft", "known_error": "In our tests on 11 semiconductors with no atom heavier than tellurium, r²SCAN's split-off energies were typically 5% under the measured ones (in Carrier and Wei, arXiv:cond-mat/0403409), while its gaps are usually too narrow, and its spin splittings have had only one test against measurement (Sakano et al., arXiv:1205.3005)."}, "notes": ["The bands, and so the gap, were made self-consistent with spin–orbit coupling, with no atom moved.", "The crystal has an inversion, which with time reversal keeps every level twofold, so no band's spins are split.", "Coordinates of k are in the reciprocal axes of the conventional cell."], "caution": "The crystal's structure or ground state is in some doubt; see the notes after the results.", "structure": {"cell": {"a": 11.431, "b": 11.947, "c": 7.355}, "sites": [["Pd", "2a", 0, 0, 0], ["In", "4f", 0, 0.5, 0.2686], ["In", "4g", 0.1667, 0.1512, 0], ["In", "4h", 0.1422, 0.2199, 0.5], ["In", "8i", 0.1246, 0.907, 0.2493], ["S", "4g", 0.1104, 0.6094, 0], ["S", "4h", 0.075, 0.7679, 0.5], ["S", "4h", 0.2219, 0.0334, 0.5], ["S", "8i", 0.1679, 0.3246, 0.219]], "relaxed_in": "r²SCAN+rVV10", "starting_structure": "a calculated one from the Open Quantum Materials Database"}, "values": {"r²SCAN_gap_without_the_coupling_eV": 0.13, "r²SCAN_gap_with_the_coupling_eV": 0.13, "valence_top_at": "zone-boundary point k = (0, 0, 0.5)", "conduction_bottom_at": "zone-boundary point k = (0, 0, 0.5)", "valence_spin_splitting_meV": 0, "valence_spin_splitting_coefficient_α_eV_Å": 0, "conduction_spin_splitting_meV": 0, "conduction_spin_splitting_coefficient_α_eV_Å": 0}, "ground_state": {"method": "r²SCAN+rVV10", "program": "dft", "energy_above_hull_meV_per_atom": 49, "magnetic_order": "none"}, "notes_on_the_results": {"notes": ["Without the coupling, neither edge is a threefold level that lies clear of the other bands, so no split-off energy is given.", "The remaining notes are on the crystal's structure and ground state.", "In r²SCAN+rVV10, a gap as narrow as this crystal's is often half the real one, or less."]}, "run_times": {"this_property": ["r²SCAN single point (42 atoms, 12 k-points): 26 s on 4 vCPUs (AMD EPYC).", "r²SCAN single point (42 atoms, 54 k-points): 17 s on 16 vCPUs (AMD EPYC).", "r²SCAN single point with band energies, 2 runs (42 atoms, 24 k-points): 16 s (bands at 8 k-points) and 27 s (bands at 36 k-points) on 16 vCPUs (AMD EPYC).", "r²SCAN+SOC single point with band energies (42 atoms, 16 k-points, with a search for the band edges over many further k-points): 2.0 min on 16 vCPUs (AMD EPYC).", "Together these used 50 vCPU-minutes."]}}